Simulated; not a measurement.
{"material": "Co on AlGaSb₂(110)", "family": "semiconductors under one contact", "design": {"semiconductor": "AlGaSb2", "face": "(110)", "contact": "Co"}, "name": "Co on AlGaSb₂(110)", "semiconductor": "AlGaSb2", "semiconductor_face": "(110)", "contact": "Co", "contact_structure": "hcp", "contact_space_group": "P6_3/mmc", "spin": "collinear, started from parallel moments", "terminating_element": null, "segregated_element": null, "method": "Periodic cells of alternating semiconductor and contact, each with two interfaces and its own orientation of the contact, which takes the strain. The learned potential PET-MAD chose each cell's endings and arrangement. Our DFT code then relaxed all but the semiconductor's middle in r²SCAN (PAW, 480 eV). A barrier joins r²SCAN's Fermi level to the bulk's HSE06 band edges through the electrostatic potential in that middle, with spin–orbit coupling in the valence edge. It and the interface energy are means of the cell's two interfaces. The interface energy is against the bulk semiconductor and the strained contact, whose strain energy is r²SCAN's, at the chemical potentials given, which are in the middle of any range that is left free, and against the pure element for any added atoms. What any stress in that crystal adds to their difference is taken out. The comparison with measurements doesn't test that strain energy. The interface energy with no reservoir has each cell at the potentials that favour it least, of those that the two crystals allow with the difference between the two mixed elements held as given. A relaxation has settled once its forces are under 0.12 eV/Å and the next step promises under 0.03 eV, or once they are under 0.35 eV/Å and two steps have gained under 0.03 eV.", "check_against_measurements": {"summary": "The calculated electron barriers were compared with 84 published values, for cleanly laid metals and a few silicides on 16 semiconductors, and their difference between two semiconductors under one contact was 0.42 eV off (root mean square), or 0.38 eV without two partly finished cases. Diamond, SiC, GaN and ZnO were then set aside, as their barriers had been 0.6 to 1.2 eV off in separate checks of changing the contact, and on the other eleven it was 0.30 eV off, against 0.58 eV for predicting none, with barriers that were 0.16 eV too low on average, and nearly 0.4 eV on ZnS, ZnTe and CdTe. The difference between two contacts on one III–V crystal was worse than predicting none, and so was that between two nitrides or other such compounds on Si or Ge. On Ge, counting a later comparison, six of the seven contacts that were calculated under 0.35 eV measure 0.49 to 0.60. The ordered alloys, InAs, GaSb, AlSb, AlP, BP, BAs, BeTe, CdSe, the polar faces of CdS, compound contacts on any of these but Si and Ge, hole barriers, interface energies and the effect of changing the face are unchecked.", "properties": {"electron barrier": {"bar": "missed, with an error in a change of 0.42 eV, against a bar of 0.40 and 1.50 for predicting no change, once two partly finished cases are counted", "least_change_taken_as_resolved": "0.45 eV"}}, "failed": {"a barrier's change between two contacts on one III–V crystal": "an error in a change of 0.22 eV, against a bar of 0.40 and 0.17 for predicting no change", "a barrier's change between two nitrides or other such compounds on Si or Ge": "an error in a change of 0.36 eV, against a bar of 0.40 and 0.26 for predicting no change"}}, "notes": ["every interface is clean and at 0 K; the search lets the outer 3 to 4 Å of each crystal mix, which for a reactive metal can take up most or all of the contact, as that may be only 11 Å thick", "the search is short and can miss the lowest arrangement, and the barriers have no image lowering or band bending", "the k-mesh is shifted to leave out the zone's centre, so states at a band's very edge aren't sampled; a negative barrier means that the Fermi level lies in the band, and its size is rough", "VASP supplied the band edges' small steps from the k-mesh to the true extrema, and the spin–orbit shift", "the two mixed elements' chemical potentials differ as the energies of formation of AlSb and GaSb do, or as nearly as the contact allows", "AlGaSb₂ is an ordered crystal, which stands for the alloy with equal parts", "a parent compound's calculated gap is 0.2 to 0.4 eV too narrow, so this crystal's is probably narrower than the real alloy's"], "caution": "Some of these results are doubtful; see the notes after them.", "electron_barrier_eV": 0.34, "hole_barrier_eV": 0.51, "hse06_band_gap_eV": 0.85, "interface_energy_J_per_m2": 1.25, "interface_energy_with_no_reservoir_J_per_m2": 1.32, "values_are": "means over the cells", "cells_without_a_result": 1, "barrier_standard_error_eV": 0.1, "barrier_standard_error_is": "from the 0.14 eV by which such a contact's cells usually scatter", "chemical_potentials_against_the_elements_eV": {"Al": -0.3, "Ga": -0.23, "Sb": -0.23, "Co": 0.0}, "cells": [{"contact_face": "(10-11)", "contact_strains_percent": [-0.4, -4.3], "area_angstrom2": 53.6, "formula": "Al14Co69Ga13Sb24", "electron_barrier_eV": 0.29, "hole_barrier_eV": 0.56, "interface_energy_J_per_m2": 1.36, "rough_electron_barriers_at_the_semiconductors_upper_and_lower_faces_from_the_field_in_its_middle_eV": [0.19, 0.39], "k_mesh": [4, 4, 1], "largest_force_eV_per_angstrom": 0.119, "relaxation_settled": true, "thickest_mixed_layer_angstrom": 2.1, "contact_atoms": 69, "contact_atoms_over_3.6_angstrom_from_the_semiconductors": 40, "structure_from_the_learned_potential": {"lattice_angstrom": [[4.358, 6.152, 0.0], [-4.358, 6.152, 0.0], [2.274, -1.871, 39.289]], "species": ["Co", "Co", "Co", "Co", "Co", "Co", "Co", "Co", "Co", "Co", "Co", "Co", "Co", "Co", "Al", "Co", "Co", "Co", "Co", "Co", "Al", "Co", "Sb", "Ga", "Sb", "Ga", "Sb", "Al", "Al", "Sb", "Sb", "Ga", "Ga", "Sb", "Sb", "Al", "Sb", "Al", "Ga", "Sb", "Ga", "Sb", "Sb", "Al", "Sb", "Al", "Ga", "Sb", "Ga", "Sb", "Sb", "Al", "Sb", "Al", "Ga", "Sb", "Ga", "Sb", "Sb", "Sb", "Al", "Al", "Ga", "Ga", "Sb", "Sb", "Sb", "Sb", "Ga", "Al", "Al", "Co", "Co", "Co", "Co", "Co", "Co", "Co", "Co", "Co", "Co", "Co", "Co", "Co", "Co", "Co", "Co", "Co", "Co", "Co", "Co", "Co", "Co", "Co", "Co", "Co", "Co", "Co", "Co", "Co", "Co", "Co", "Co", "Co", "Co", "Co", "Co", "Co", "Co", "Co", "Co", "Co", "Co", "Co", "Co", "Co", "Co", "Co", "Co", "Co"], "cartesian_positions_angstrom": [[-0.869, 8.074, -16.086], [-0.875, 3.16, -16.075], [3.481, 6.876, -16.073], [-0.88, 5.618, -16.063], [-0.888, 10.537, -16.054], [1.469, 8.086, -15.744], [-2.897, 6.873, -15.743], [1.474, 5.618, -15.735], [-2.882, 4.404, -15.729], [1.469, 3.157, -15.717], [0.05, 11.774, -14.279], [0.093, 6.85, -14.219], [0.063, 9.334, -14.221], [0.065, 1.892, -14.158], [0.052, 4.36, -14.071], [-1.967, 3.133, -13.945], [-1.933, 8.121, -13.937], [2.42, 6.839, -13.91], [-1.982, 5.706, -13.89], [2.458, 4.429, -13.817], [1.146, 10.536, -12.379], [3.618, 5.829, -12.048], [-0.232, 8.017, -12.045], [1.268, 5.55, -12.031], [-3.147, 7.333, -11.91], [2.826, 8.137, -11.91], [-0.219, 10.812, -9.855], [-2.206, 3.207, -9.791], [-2.259, 9.025, -9.792], [0.064, 4.624, -9.783], [2.195, 7.753, -7.651], [4.341, 6.157, -7.63], [0.075, 6.161, -7.622], [-2.154, 7.605, -7.589], [0.0, 10.772, -5.448], [2.179, 3.076, -5.448], [0.0, 4.62, -5.448], [-2.179, 3.076, -5.448], [4.358, 6.152, -3.269], [-2.179, 7.684, -3.269], [0.0, 6.152, -3.269], [2.179, 7.684, -3.269], [0.0, 10.772, -1.09], [2.179, 3.076, -1.09], [0.0, 4.62, -1.09], [-2.179, 3.076, -1.09], [4.358, 6.152, 1.09], [-2.179, 7.684, 1.09], [0.0, 6.152, 1.09], [2.179, 7.684, 1.09], [0.0, 10.772, 3.269], [2.179, 3.076, 3.269], [0.0, 4.62, 3.269], [-2.179, 3.076, 3.269], [4.358, 6.152, 5.448], [-2.179, 7.684, 5.448], [0.0, 6.152, 5.448], [2.179, 7.684, 5.448], [-0.006, 4.577, 7.601], [0.004, 10.748, 7.61], [2.171, 9.232, 7.611], [-2.175, 9.222, 7.63], [-0.015, 0.052, 9.694], [-0.017, 6.163, 9.695], [2.163, 7.694, 9.798], [-2.171, 7.721, 9.861], [-0.292, 11.029, 12.052], [-0.095, 4.896, 12.095], [-1.818, 8.738, 12.319], [2.275, 7.551, 12.459], [-3.425, 7.391, 13.894], [0.992, 3.713, 13.936], [0.93, 6.225, 13.95], [0.935, 8.698, 14.008], [-3.316, 4.942, 14.052], [3.289, 6.183, 14.168], [-1.046, 7.45, 14.274], [-1.081, 2.564, 14.299], [-1.033, 9.902, 14.303], [-1.049, 4.981, 14.344], [1.919, 7.447, 15.763], [1.905, 4.99, 15.775], [-2.449, 8.686, 15.822], [-2.445, 3.734, 15.836], [-2.436, 6.213, 15.841], [-0.12, 1.289, 16.128], [-0.103, 11.149, 16.132], [-0.092, 3.753, 16.142], [-0.101, 6.224, 16.15], [-0.127, 8.663, 16.157], [-1.49, 7.445, 17.685], [-1.483, 4.979, 17.681], [-1.488, 2.515, 17.68], [2.861, 6.215, 17.658], [-1.487, 9.917, 17.67], [0.856, 7.444, 17.986], [0.863, 4.985, 17.993], [0.856, 2.518, 17.984], [-3.506, 6.216, 17.986], [0.858, 9.902, 17.998], [-0.522, 6.214, 19.53], [-0.528, 3.754, 19.518], [-0.528, 1.292, 19.521], [-0.529, 11.134, 19.522], [-0.527, 8.674, 19.53], [1.822, 6.216, 19.84], [1.816, 3.75, 19.837], [-2.541, 7.444, 19.843], [-2.538, 4.984, 19.842], [1.82, 8.676, 19.843], [0.436, 4.987, 21.365], [0.438, 2.524, 21.379], [-3.926, 6.208, 21.364], [0.437, 9.903, 21.37], [0.44, 7.451, 21.381], [2.782, 4.968, 21.7], [-1.576, 8.676, 21.702], [-1.577, 6.223, 21.694], [-1.576, 3.759, 21.695], [2.785, 7.448, 21.693]]}, "structure_relaxed_in_r2scan": {"lattice_angstrom": [[4.358, 6.152, 0.0], [-4.358, 6.152, 0.0], [2.219, -1.775, 39.987]], "species": ["Co", "Co", "Co", "Co", "Co", "Co", "Co", "Co", "Co", "Co", "Co", "Co", "Co", "Co", "Al", "Co", "Co", "Co", "Co", "Co", "Al", "Co", "Sb", "Ga", "Sb", "Ga", "Sb", "Al", "Al", "Sb", "Sb", "Ga", "Ga", "Sb", "Sb", "Al", "Sb", "Al", "Ga", "Sb", "Ga", "Sb", "Sb", "Al", "Sb", "Al", "Ga", "Sb", "Ga", "Sb", "Sb", "Al", "Sb", "Al", "Ga", "Sb", "Ga", "Sb", "Sb", "Sb", "Al", "Al", "Ga", "Ga", "Sb", "Sb", "Sb", "Sb", "Ga", "Al", "Al", "Co", "Co", "Co", "Co", "Co", "Co", "Co", "Co", "Co", "Co", "Co", "Co", "Co", "Co", "Co", "Co", "Co", "Co", "Co", "Co", "Co", "Co", "Co", "Co", "Co", "Co", "Co", "Co", "Co", "Co", "Co", "Co", "Co", "Co", "Co", "Co", "Co", "Co", "Co", "Co", "Co", "Co", "Co", "Co", "Co", "Co", "Co", "Co", "Co"], "cartesian_positions_angstrom": [[-0.916, 7.987, -16.349], [-0.861, 3.042, -16.252], [3.465, 6.781, -16.238], [-0.894, 5.516, -16.329], [-0.9, 10.449, -16.324], [1.441, 8.005, -16.017], [-2.912, 6.779, -15.988], [1.479, 5.515, -15.984], [-2.898, 4.337, -16.019], [1.457, 3.086, -15.95], [0.04, 11.659, -14.441], [0.018, 6.721, -14.502], [0.022, 9.193, -14.481], [0.047, 1.746, -14.128], [0.073, 4.252, -14.144], [-2.038, 3.179, -14.09], [-2.017, 8.082, -14.081], [2.288, 6.842, -14.002], [-2.021, 5.648, -13.984], [2.448, 4.376, -13.964], [0.952, 10.424, -12.448], [3.743, 6.01, -12.091], [0.017, 7.8, -12.214], [1.402, 5.4, -12.017], [-2.946, 7.475, -11.76], [2.974, 8.328, -12.024], [-0.178, 10.762, -9.878], [-2.179, 3.165, -9.846], [-2.303, 9.12, -9.674], [0.042, 4.69, -9.775], [2.216, 7.754, -7.656], [4.338, 6.132, -7.647], [0.079, 6.193, -7.596], [-2.167, 7.598, -7.545], [0.0, 10.772, -5.448], [2.179, 3.076, -5.448], [0.0, 4.62, -5.448], [-2.179, 3.076, -5.448], [4.358, 6.152, -3.269], [-2.179, 7.684, -3.269], [0.0, 6.152, -3.269], [2.179, 7.684, -3.269], [0.0, 10.772, -1.09], [2.179, 3.076, -1.09], [0.0, 4.62, -1.09], [-2.179, 3.076, -1.09], [4.358, 6.152, 1.09], [-2.179, 7.684, 1.09], [0.0, 6.152, 1.09], [2.179, 7.684, 1.09], [0.0, 10.772, 3.269], [2.179, 3.076, 3.269], [0.0, 4.62, 3.269], [-2.179, 3.076, 3.269], [4.358, 6.152, 5.448], [-2.179, 7.684, 5.448], [0.0, 6.152, 5.448], [2.179, 7.684, 5.448], [0.019, 4.589, 7.587], [0.012, 10.747, 7.586], [2.192, 9.247, 7.61], [-2.162, 9.208, 7.643], [0.014, 0.041, 9.674], [0.021, 6.16, 9.697], [2.193, 7.704, 9.786], [-2.144, 7.697, 9.854], [-0.325, 11.07, 12.028], [0.004, 4.881, 12.071], [-1.908, 8.85, 12.257], [2.301, 7.471, 12.456], [-3.476, 7.359, 13.92], [0.971, 3.623, 14.011], [0.918, 6.247, 14.022], [0.902, 8.716, 14.032], [-3.236, 4.929, 14.051], [3.267, 6.161, 14.269], [-1.118, 7.433, 14.272], [-1.132, 2.535, 14.379], [-1.068, 9.933, 14.387], [-1.046, 4.972, 14.376], [1.903, 7.434, 15.913], [1.896, 4.971, 15.922], [-2.447, 8.641, 15.958], [-2.444, 3.747, 16.006], [-2.429, 6.211, 15.973], [-0.152, 1.272, 16.305], [-0.097, 11.143, 16.24], [-0.087, 3.736, 16.299], [-0.126, 6.203, 16.302], [-0.124, 8.665, 16.256], [-1.497, 7.441, 17.892], [-1.502, 4.969, 17.898], [-1.487, 2.502, 17.876], [2.856, 6.194, 17.86], [-1.496, 9.909, 17.845], [0.836, 7.44, 18.205], [0.824, 4.976, 18.23], [0.833, 2.51, 18.239], [-3.524, 6.207, 18.223], [0.814, 9.891, 18.224], [-0.554, 6.213, 19.804], [-0.564, 3.743, 19.818], [-0.558, 1.279, 19.809], [-0.563, 11.13, 19.804], [-0.563, 8.67, 19.805], [1.771, 6.214, 20.151], [1.781, 3.746, 20.139], [-2.587, 7.433, 20.161], [-2.586, 4.985, 20.151], [1.768, 8.673, 20.149], [0.38, 4.97, 21.735], [0.384, 2.504, 21.732], [-3.966, 6.209, 21.758], [0.383, 9.915, 21.744], [0.371, 7.445, 21.743], [2.716, 4.978, 22.077], [-1.649, 8.673, 22.085], [-1.63, 6.209, 22.08], [-1.654, 3.757, 22.081], [2.722, 7.446, 22.072]]}}, {"contact_face": "(0001)", "contact_strains_percent": [1.8, -0.4], "area_angstrom2": 107.2, "formula": "Al30Co138Ga24Sb52", "electron_barrier_eV": 0.39, "hole_barrier_eV": 0.46, "interface_energy_J_per_m2": 1.14, "k_mesh": [4, 2, 1], "largest_force_eV_per_angstrom": 0.102, "relaxation_settled": true, "thickest_mixed_layer_angstrom": 0.0, "contact_atoms": 138, "contact_atoms_over_3.6_angstrom_from_the_semiconductors": 92, "structure_from_the_learned_potential": {"lattice_angstrom": [[8.716, 0.0, 0.0], [0.0, 12.304, 0.0], [-2.026, 1.14, 42.04]], "species": ["Co", "Co", "Co", "Co", "Co", "Co", "Co", "Co", "Co", "Co", "Co", "Co", "Co", "Co", "Co", "Co", "Co", "Co", "Co", "Co", "Co", "Co", "Co", "Co", "Co", "Co", "Co", "Co", "Co", "Co", "Co", "Co", "Co", "Co", "Co", "Co", "Co", "Co", "Co", "Al", "Al", "Al", "Al", "Al", "Sb", "Sb", "Sb", "Sb", "Sb", "Ga", "Sb", "Sb", "Sb", "Ga", "Ga", "Ga", "Al", "Sb", "Sb", "Sb", "Al", "Al", "Al", "Sb", "Sb", "Sb", "Ga", "Sb", "Sb", "Ga", "Ga", "Ga", "Sb", "Al", "Sb", "Al", "Sb", "Al", "Sb", "Al", "Ga", "Sb", "Ga", "Sb", "Ga", "Sb", "Ga", "Sb", "Sb", "Al", "Sb", "Al", "Sb", "Al", "Sb", "Al", "Ga", "Sb", "Ga", "Sb", "Ga", "Sb", "Ga", "Sb", "Sb", "Al", "Sb", "Al", "Sb", "Al", "Sb", "Al", "Ga", "Sb", "Ga", "Sb", "Ga", "Sb", "Ga", "Sb", "Al", "Sb", "Sb", "Al", "Al", "Sb", "Al", "Sb", "Ga", "Ga", "Sb", "Ga", "Sb", "Sb", "Ga", "Sb", "Sb", "Sb", "Sb", "Sb", "Al", "Al", "Al", "Al", "Al", "Co", "Co", "Co", "Co", "Co", "Co", "Co", "Co", "Co", "Co", "Co", "Co", "Co", "Co", "Co", "Co", "Co", "Co", "Co", "Co", "Co", "Co", "Co", "Co", "Co", "Co", "Co", "Co", "Co", "Co", "Co", "Co", "Co", "Co", "Co", "Co", "Co", "Co", "Co", "Co", "Co", "Co", "Co", "Co", "Co", "Co", "Co", "Co", "Co", "Co", "Co", "Co", "Co", "Co", "Co", "Co", "Co", "Co", "Co", "Co", "Co", "Co", "Co", "Co", "Co", "Co", "Co", "Co", "Co", "Co", "Co", "Co", "Co", "Co", "Co", "Co", "Co", "Co", "Co", "Co", "Co", "Co", "Co", "Co", "Co", "Co", "Co", "Co", "Co", "Co", "Co", "Co", "Co", "Co", "Co", "Co", "Co", "Co", "Co"], "cartesian_positions_angstrom": [[3.815, 7.325, -18.282], [5.984, 1.179, -18.274], [8.166, 7.332, -18.28], [5.995, 6.106, -18.27], [8.178, 9.818, -18.267], [3.824, 9.814, -18.269], [1.641, 6.105, -18.263], [3.81, 12.242, -18.255], [5.991, 11.02, -18.26], [8.182, 12.234, -18.25], [6.009, 3.644, -18.24], [8.18, 4.891, -18.24], [8.148, 2.429, -18.234], [1.628, 8.559, -18.244], [5.991, 8.56, -18.246], [3.819, 4.875, -18.23], [1.631, 1.191, -18.226], [1.615, 11.035, -18.233], [3.798, 2.416, -18.22], [1.658, 3.625, -18.211], [3.121, 8.564, -16.424], [7.415, 1.145, -16.405], [7.48, 8.575, -16.412], [5.24, 12.236, -16.378], [5.233, 7.324, -16.367], [0.873, 7.314, -16.366], [3.061, 1.129, -16.349], [5.286, 4.915, -16.353], [0.958, 4.894, -16.35], [7.39, 6.19, -16.345], [3.038, 11.008, -16.34], [7.401, 11.026, -16.334], [3.044, 6.186, -16.328], [0.907, 9.773, -16.315], [0.86, 2.396, -16.304], [5.261, 9.774, -16.308], [7.436, 3.67, -16.29], [0.881, 12.275, -16.273], [3.074, 3.638, -16.241], [5.264, 2.395, -16.166], [1.831, 8.476, -14.51], [6.168, 8.49, -14.502], [7.942, 2.241, -14.453], [2.249, 2.3, -14.451], [8.296, 5.122, -14.338], [3.919, 5.042, -14.333], [4.444, 11.082, -14.326], [0.057, 10.945, -14.275], [6.754, 1.596, -12.072], [4.543, 0.071, -11.975], [2.041, 7.751, -11.96], [6.366, 7.744, -11.954], [2.289, 1.51, -11.935], [4.194, 6.18, -11.907], [8.56, 6.234, -11.894], [0.114, 12.249, -11.876], [6.582, 3.066, -9.844], [4.375, 4.579, -9.814], [4.373, 10.815, -9.815], [8.717, 4.624, -9.804], [2.184, 3.096, -9.792], [2.194, 9.273, -9.775], [6.5, 9.255, -9.762], [8.711, 10.728, -9.741], [6.524, 1.556, -7.648], [2.213, 7.688, -7.639], [4.376, 6.134, -7.626], [2.161, 1.544, -7.633], [6.545, 7.679, -7.629], [0.021, 6.166, -7.612], [4.347, 12.325, -7.608], [8.694, 12.324, -7.599], [8.716, 10.772, -5.448], [6.537, 9.228, -5.448], [8.716, 4.62, -5.448], [6.537, 3.076, -5.448], [4.358, 10.772, -5.448], [2.179, 9.228, -5.448], [4.358, 4.62, -5.448], [2.179, 3.076, -5.448], [8.716, 0.0, -3.269], [6.537, 7.684, -3.269], [8.716, 6.152, -3.269], [6.537, 1.532, -3.269], [4.358, 0.0, -3.269], [2.179, 7.684, -3.269], [4.358, 6.152, -3.269], [2.179, 1.532, -3.269], [8.716, 10.772, -1.09], [6.537, 9.228, -1.09], [8.716, 4.62, -1.09], [6.537, 3.076, -1.09], [4.358, 10.772, -1.09], [2.179, 9.228, -1.09], [4.358, 4.62, -1.09], [2.179, 3.076, -1.09], [8.716, 0.0, 1.09], [6.537, 7.684, 1.09], [8.716, 6.152, 1.09], [6.537, 1.532, 1.09], [4.358, 0.0, 1.09], [2.179, 7.684, 1.09], [4.358, 6.152, 1.09], [2.179, 1.532, 1.09], [8.716, 10.772, 3.269], [6.537, 9.228, 3.269], [8.716, 4.62, 3.269], [6.537, 3.076, 3.269], [4.358, 10.772, 3.269], [2.179, 9.228, 3.269], [4.358, 4.62, 3.269], [2.179, 3.076, 3.269], [8.716, 0.0, 5.448], [6.537, 7.684, 5.448], [8.716, 6.152, 5.448], [6.537, 1.532, 5.448], [4.358, 0.0, 5.448], [2.179, 7.684, 5.448], [4.358, 6.152, 5.448], [2.179, 1.532, 5.448], [2.199, 3.13, 7.588], [8.695, 10.724, 7.599], [4.356, 10.724, 7.605], [6.545, 3.086, 7.605], [2.158, 9.229, 7.607], [8.704, 4.614, 7.636], [6.517, 9.185, 7.641], [4.384, 4.635, 7.646], [0.114, 12.312, 9.696], [4.428, 12.308, 9.71], [2.262, 1.561, 9.744], [8.597, 6.175, 9.778], [6.623, 1.516, 9.77], [2.096, 7.671, 9.783], [4.297, 6.177, 9.813], [6.468, 7.777, 9.919], [0.289, 10.993, 12.046], [4.03, 4.758, 12.109], [4.485, 11.076, 12.113], [8.425, 4.842, 12.145], [6.748, 9.264, 12.199], [2.331, 2.252, 12.302], [6.698, 2.249, 12.312], [1.915, 8.376, 12.32], [5.421, 7.243, 14.001], [7.556, 10.916, 14.105], [3.203, 6.051, 14.104], [5.379, 9.721, 14.102], [7.587, 3.523, 14.122], [5.422, 12.232, 14.12], [1.039, 12.206, 14.124], [1.047, 9.695, 14.12], [3.217, 3.521, 14.131], [5.444, 4.755, 14.128], [1.105, 4.772, 14.159], [7.631, 6.028, 14.183], [3.186, 10.931, 14.178], [3.224, 1.076, 14.182], [7.582, 1.078, 14.197], [1.038, 7.22, 14.202], [7.624, 8.442, 14.204], [1.016, 2.306, 14.216], [5.377, 2.309, 14.22], [3.221, 8.498, 14.234], [6.138, 10.942, 16.037], [3.989, 4.803, 16.046], [8.312, 9.717, 16.057], [6.161, 3.561, 16.064], [1.784, 1.089, 16.062], [1.76, 10.944, 16.061], [1.771, 8.472, 16.063], [8.333, 12.146, 16.063], [6.151, 8.496, 16.061], [1.803, 3.548, 16.07], [6.155, 6.009, 16.066], [3.985, 12.156, 16.066], [1.807, 6.005, 16.072], [8.343, 4.779, 16.076], [3.968, 7.238, 16.07], [3.93, 2.326, 16.076], [8.288, 2.326, 16.078], [6.149, 1.101, 16.078], [3.971, 9.721, 16.08], [8.325, 7.229, 16.101], [5.405, 2.328, 18.004], [1.049, 2.323, 18.005], [7.589, 3.558, 18.008], [5.406, 4.782, 18.002], [3.236, 3.562, 18.001], [1.056, 4.778, 18.008], [7.59, 6.006, 18.008], [5.419, 7.248, 17.979], [3.239, 6.007, 18.002], [1.062, 7.239, 18.008], [7.592, 8.476, 18.003], [5.412, 9.711, 17.996], [3.234, 8.476, 17.996], [1.048, 9.705, 17.995], [7.58, 10.935, 17.993], [5.414, 12.169, 17.996], [3.221, 10.94, 17.996], [1.049, 12.169, 17.999], [7.592, 1.087, 18.004], [3.231, 1.09, 18.001], [6.146, 1.097, 19.928], [1.783, 1.095, 19.931], [8.325, 2.325, 19.936], [6.145, 3.556, 19.936], [3.965, 2.326, 19.932], [1.787, 3.552, 19.936], [8.327, 4.781, 19.939], [6.146, 6.013, 19.926], [3.968, 4.784, 19.934], [1.79, 6.008, 19.932], [8.324, 7.241, 19.928], [6.144, 8.476, 19.922], [3.969, 7.242, 19.922], [1.786, 8.475, 19.923], [8.322, 9.708, 19.923], [6.145, 10.939, 19.924], [3.966, 9.706, 19.92], [1.783, 10.937, 19.924], [8.32, 12.166, 19.928], [3.964, 12.167, 19.922], [5.419, 2.325, 21.86], [1.052, 2.324, 21.869], [7.589, 3.555, 21.873], [5.415, 4.788, 21.865], [3.226, 3.558, 21.876], [1.053, 4.784, 21.874], [7.592, 6.004, 21.862], [5.412, 7.238, 21.847], [3.225, 6.008, 21.858], [1.052, 7.235, 21.852], [7.593, 8.474, 21.848], [5.41, 9.711, 21.846], [3.234, 8.475, 21.842], [1.051, 9.707, 21.849], [7.593, 10.937, 21.857], [5.406, 12.173, 21.848], [3.233, 10.932, 21.848], [1.04, 12.167, 21.853], [7.594, 1.099, 21.862], [3.225, 1.091, 21.849]]}, "structure_relaxed_in_r2scan": {"lattice_angstrom": [[8.716, 0.0, 0.0], [0.0, 12.304, 0.0], [-1.994, 1.203, 42.4]], "species": ["Co", "Co", "Co", "Co", "Co", "Co", "Co", "Co", "Co", "Co", "Co", "Co", "Co", "Co", "Co", "Co", "Co", "Co", "Co", "Co", "Co", "Co", "Co", "Co", "Co", "Co", "Co", "Co", "Co", "Co", "Co", "Co", "Co", "Co", "Co", "Co", "Co", "Co", "Co", "Al", "Al", "Al", "Al", "Al", "Sb", "Sb", "Sb", "Sb", "Sb", "Ga", "Sb", "Sb", "Sb", "Ga", "Ga", "Ga", "Al", "Sb", "Sb", "Sb", "Al", "Al", "Al", "Sb", "Sb", "Sb", "Ga", "Sb", "Sb", "Ga", "Ga", "Ga", "Sb", "Al", "Sb", "Al", "Sb", "Al", "Sb", "Al", "Ga", "Sb", "Ga", "Sb", "Ga", "Sb", "Ga", "Sb", "Sb", "Al", "Sb", "Al", "Sb", "Al", "Sb", "Al", "Ga", "Sb", "Ga", "Sb", "Ga", "Sb", "Ga", "Sb", "Sb", "Al", "Sb", "Al", "Sb", "Al", "Sb", "Al", "Ga", "Sb", "Ga", "Sb", "Ga", "Sb", "Ga", "Sb", "Al", "Sb", "Sb", "Al", "Al", "Sb", "Al", "Sb", "Ga", "Ga", "Sb", "Ga", "Sb", "Sb", "Ga", "Sb", "Sb", "Sb", "Sb", "Sb", "Al", "Al", "Al", "Al", "Al", "Co", "Co", "Co", "Co", "Co", "Co", "Co", "Co", "Co", "Co", "Co", "Co", "Co", "Co", "Co", "Co", "Co", "Co", "Co", "Co", "Co", "Co", "Co", "Co", "Co", "Co", "Co", "Co", "Co", "Co", "Co", "Co", "Co", "Co", "Co", "Co", "Co", "Co", "Co", "Co", "Co", "Co", "Co", "Co", "Co", "Co", "Co", "Co", "Co", "Co", "Co", "Co", "Co", "Co", "Co", "Co", "Co", "Co", "Co", "Co", "Co", "Co", "Co", "Co", "Co", "Co", "Co", "Co", "Co", "Co", "Co", "Co", "Co", "Co", "Co", "Co", "Co", "Co", "Co", "Co", "Co", "Co", "Co", "Co", "Co", "Co", "Co", "Co", "Co", "Co", "Co", "Co", "Co", "Co", "Co", "Co", "Co", "Co", "Co"], "cartesian_positions_angstrom": [[3.842, 7.214, -18.34], [5.928, 1.083, -18.339], [8.194, 7.225, -18.328], [6.03, 6.02, -18.303], [8.147, 9.7, -18.306], [3.787, 9.707, -18.314], [1.664, 6.005, -18.308], [3.759, 12.129, -18.294], [5.971, 10.939, -18.284], [8.148, 12.139, -18.306], [5.977, 3.532, -18.357], [8.19, 4.774, -18.295], [8.155, 2.304, -18.3], [1.613, 8.473, -18.306], [5.966, 8.479, -18.296], [3.804, 4.774, -18.284], [1.595, 1.076, -18.293], [1.598, 10.939, -18.267], [3.809, 2.295, -18.314], [1.618, 3.52, -18.313], [3.074, 8.404, -16.426], [7.315, 1.014, -16.366], [7.412, 8.402, -16.412], [5.156, 12.152, -16.329], [5.266, 7.225, -16.327], [0.902, 7.224, -16.347], [2.974, 1.077, -16.333], [5.316, 4.799, -16.399], [0.975, 4.777, -16.368], [7.481, 6.049, -16.32], [2.978, 10.904, -16.344], [7.355, 10.879, -16.335], [3.093, 6.071, -16.318], [0.836, 9.661, -16.344], [0.792, 2.26, -16.325], [5.185, 9.68, -16.355], [7.397, 3.595, -16.378], [0.77, 12.158, -16.268], [3.064, 3.523, -16.359], [5.24, 2.326, -16.112], [2.19, 9.185, -14.331], [6.482, 9.169, -14.32], [7.803, 2.266, -14.382], [1.882, 3.015, -14.312], [8.424, 4.899, -14.146], [4.057, 4.837, -14.248], [4.346, 10.945, -14.132], [-0.02, 10.83, -14.075], [6.695, 1.581, -12.028], [4.458, 0.149, -11.944], [2.146, 7.787, -12.033], [6.445, 7.787, -12.02], [2.233, 1.626, -12.015], [4.285, 6.223, -11.944], [8.645, 6.325, -11.895], [0.12, 12.324, -11.824], [6.598, 3.128, -9.844], [4.385, 4.636, -9.815], [4.359, 10.854, -9.802], [8.746, 4.691, -9.8], [2.194, 3.121, -9.811], [2.211, 9.258, -9.803], [6.502, 9.277, -9.805], [8.733, 10.746, -9.729], [6.542, 1.565, -7.655], [2.211, 7.692, -7.634], [4.38, 6.153, -7.622], [2.174, 1.558, -7.636], [6.541, 7.703, -7.638], [0.015, 6.185, -7.607], [4.359, 12.341, -7.606], [8.713, 12.33, -7.602], [8.716, 10.772, -5.448], [6.537, 9.228, -5.448], [8.716, 4.62, -5.448], [6.537, 3.076, -5.448], [4.358, 10.772, -5.448], [2.179, 9.228, -5.448], [4.358, 4.62, -5.448], [2.179, 3.076, -5.448], [8.716, 0.0, -3.269], [6.537, 7.684, -3.269], [8.716, 6.152, -3.269], [6.537, 1.532, -3.269], [4.358, 0.0, -3.269], [2.179, 7.684, -3.269], [4.358, 6.152, -3.269], [2.179, 1.532, -3.269], [8.716, 10.772, -1.09], [6.537, 9.228, -1.09], [8.716, 4.62, -1.09], [6.537, 3.076, -1.09], [4.358, 10.772, -1.09], [2.179, 9.228, -1.09], [4.358, 4.62, -1.09], [2.179, 3.076, -1.09], [8.716, 0.0, 1.09], [6.537, 7.684, 1.09], [8.716, 6.152, 1.09], [6.537, 1.532, 1.09], [4.358, 0.0, 1.09], [2.179, 7.684, 1.09], [4.358, 6.152, 1.09], [2.179, 1.532, 1.09], [8.716, 10.772, 3.269], [6.537, 9.228, 3.269], [8.716, 4.62, 3.269], [6.537, 3.076, 3.269], [4.358, 10.772, 3.269], [2.179, 9.228, 3.269], [4.358, 4.62, 3.269], [2.179, 3.076, 3.269], [8.716, 0.0, 5.448], [6.537, 7.684, 5.448], [8.716, 6.152, 5.448], [6.537, 1.532, 5.448], [4.358, 0.0, 5.448], [2.179, 7.684, 5.448], [4.358, 6.152, 5.448], [2.179, 1.532, 5.448], [2.197, 3.119, 7.604], [8.698, 10.761, 7.589], [4.338, 10.774, 7.597], [6.553, 3.105, 7.609], [2.161, 9.237, 7.617], [8.724, 4.645, 7.614], [6.511, 9.237, 7.62], [4.378, 4.648, 7.619], [0.045, 12.394, 9.657], [4.388, 12.402, 9.677], [2.197, 1.592, 9.784], [8.662, 6.254, 9.724], [6.565, 1.57, 9.789], [2.15, 7.734, 9.818], [4.324, 6.244, 9.746], [6.51, 7.774, 9.85], [0.18, 10.905, 11.867], [4.205, 4.597, 11.853], [4.434, 10.874, 11.861], [8.56, 4.674, 11.867], [6.694, 9.29, 12.068], [2.012, 2.938, 12.084], [6.428, 2.924, 12.081], [2.306, 9.104, 12.104], [5.443, 7.168, 13.844], [7.522, 10.864, 14.083], [3.286, 5.964, 14.015], [5.351, 9.638, 14.097], [7.627, 3.466, 14.13], [5.323, 12.121, 14.021], [0.964, 12.141, 14.037], [0.985, 9.621, 14.111], [3.257, 3.465, 14.127], [5.506, 4.706, 14.09], [1.149, 4.716, 14.089], [7.687, 5.961, 14.058], [3.148, 10.847, 14.106], [3.169, 1.035, 14.086], [7.513, 1.047, 14.082], [1.072, 7.177, 14.064], [7.586, 8.354, 14.141], [1.022, 2.228, 14.172], [5.374, 2.237, 14.162], [3.208, 8.326, 14.181], [6.137, 10.895, 16.023], [4.013, 4.713, 16.025], [8.309, 9.665, 16.056], [6.187, 3.489, 16.061], [1.789, 1.016, 16.055], [1.771, 10.894, 16.032], [1.765, 8.44, 16.059], [8.307, 12.101, 16.008], [6.133, 8.432, 16.074], [1.832, 3.495, 16.062], [6.216, 5.976, 16.043], [3.957, 12.102, 16.012], [1.852, 5.97, 16.017], [8.385, 4.714, 16.029], [4.029, 7.171, 16.103], [3.968, 2.247, 16.074], [8.33, 2.243, 16.083], [6.137, 1.017, 16.042], [3.95, 9.672, 16.074], [8.385, 7.18, 16.079], [5.408, 2.279, 18.081], [1.048, 2.284, 18.084], [7.596, 3.509, 18.105], [5.41, 4.74, 18.055], [3.238, 3.512, 18.112], [1.047, 4.745, 18.071], [7.586, 5.958, 18.056], [5.416, 7.191, 18.093], [3.231, 5.963, 18.047], [1.052, 7.192, 18.084], [7.577, 8.415, 18.053], [5.404, 9.657, 18.062], [3.227, 8.41, 18.051], [1.041, 9.655, 18.082], [7.567, 10.886, 18.073], [5.372, 12.115, 18.09], [3.202, 10.887, 18.081], [1.011, 12.117, 18.089], [7.562, 1.041, 18.092], [3.206, 1.04, 18.088], [6.156, 1.048, 20.08], [1.796, 1.047, 20.064], [8.341, 2.272, 20.072], [6.164, 3.504, 20.049], [3.983, 2.271, 20.058], [1.806, 3.507, 20.058], [8.359, 4.735, 20.091], [6.179, 5.96, 20.085], [3.995, 4.743, 20.077], [1.82, 5.965, 20.054], [8.355, 7.199, 20.066], [6.167, 8.438, 20.086], [3.992, 7.201, 20.072], [1.809, 8.441, 20.078], [8.345, 9.666, 20.062], [6.166, 10.9, 20.066], [3.988, 9.667, 20.062], [1.803, 10.904, 20.075], [8.334, 12.128, 20.07], [3.981, 12.127, 20.081], [5.383, 2.278, 22.095], [1.033, 2.29, 22.093], [7.579, 3.511, 22.065], [5.412, 4.74, 22.073], [3.224, 3.512, 22.039], [1.058, 4.739, 22.088], [7.592, 5.975, 22.076], [5.418, 7.199, 22.036], [3.235, 5.982, 22.086], [1.057, 7.196, 22.045], [7.594, 8.428, 22.043], [5.41, 9.661, 22.061], [3.237, 8.433, 22.044], [1.05, 9.658, 22.06], [7.579, 10.895, 22.053], [5.386, 12.115, 22.06], [3.221, 10.891, 22.052], [1.022, 12.12, 22.06], [7.556, 1.052, 22.082], [3.197, 1.044, 22.086]]}}], "notes_on_the_results": {"notes": ["in 1 of its 2 cells the two crystals have mixed, so the interface isn't abrupt: the barrier there is that of the mixed layer found, and not of the contact's own crystal and face, and the interface energy includes the heat of that reaction, as far as this thin cell and short search let it go", "the search could add or remove atoms at the chemical potentials given, as if from a reservoir, and the interface energy includes what that gained; had the two crystals been their only source, with pure elements left over or the alloy's proportions shifted, the same cells would give 1.32 J/m², or less if those elements reacted in turn", "the learned potential has no spin; in r²SCAN the moments were started parallel, and some may have turned over; no other start was tried, though another order may lie lower, and the real crystal may be antiferromagnetic or nonmagnetic"]}, "run_times": ["structure search with the learned potential PET-MAD, 6 runs (120 to 244 atoms): 488 to 2,171 s each on 16 vCPUs (AMD EPYC, Intel Xeon).", "r²SCAN relaxation in our DFT code (120 atoms): 869 s on 16 vCPUs (AMD EPYC).", "r²SCAN single point in our DFT code (120 atoms): 521 s on 16 vCPUs (AMD EPYC).", "r²SCAN relaxation in our DFT code (244 atoms): 1,210 s on 60 vCPUs (Intel Xeon).", "r²SCAN single point in our DFT code (244 atoms): 1,020 s on 60 vCPUs (AMD EPYC).", "r²SCAN single point in our DFT code, with no result as it stopped with an error, 2 runs: 12 to 22 s each on 60 vCPUs (Intel Xeon).", "r²SCAN relaxation of the bulk contact, strained and unstrained, in our DFT code, 2 runs (2 atoms): 68 to 230 s each on 4 vCPUs (Intel Xeon)."]}